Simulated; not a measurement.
{"formula": "Zn3O(SO4)2", "space_group": "Cmcm", "property": "band gap", "method": {"name": "HSE06, without phonons or spin–orbit coupling, but for the values that name the coupling", "program": "dft"}, "values": {"band_gap_eV": 5.62, "gap_type": "direct", "valence_top_at": "Γ", "conduction_bottom_at": "Γ", "least_direct_gap_eV": 5.62, "band_gap_with_spin_orbit_eV": 5.61}, "structure": {"cell": {"a": 14.119, "b": 7.375, "c": 6.653}, "sites": [["Zn", "4a", 0, 0, 0], ["Zn", "8g", 0.121, 0.2591, 0.25], ["S", "8g", 0.1463, 0.6956, 0.25], ["O", "4c", 0, 0.1257, 0.25], ["O", "8g", 0.0996, 0.5176, 0.25], ["O", "8g", 0.2492, 0.6677, 0.25], ["O", "16h", 0.1158, 0.2001, 0.5702]], "relaxed_in": "r²SCAN", "starting_structure": "a calculated one from the Materials Cloud three-dimensional crystals database, as copied in the data set Massive Atomic Diversity"}, "ground_state": {"method": "r²SCAN", "program": "dft", "energy_above_hull_meV_per_atom": 7, "band_gap_eV": 4.18, "magnetic_order": "none"}, "notes_on_the_results": {"notes": ["The gap with spin–orbit coupling is HSE06's, less the 0.01 eV that the coupling takes from the gap in r²SCAN on this structure."], "on_the_method": {"known_error": "In our tests on crystals other than halides to which it gave 4 to 6 eV, HSE06 missed 14 measured band gaps by 0.4 eV on average, nearly always too narrow, and 28 edges of absorption by as much, either way."}}, "run_times": {"this_property": ["HSE06 single point with band energies (28 atoms, 3×3×3 k-mesh, bands at 5 k-points): 29 s on 16 vCPUs (AMD EPYC).", "r²SCAN+SOC single point with band energies (28 atoms, 36 k-points, with a search for the band edges over many further k-points): 18 s on 16 vCPUs (AMD EPYC).", "Together these used 13 vCPU-minutes.", "Of these, the runs added for a study of the band edges with spin–orbit coupling (methods run: r²SCAN+SOC) used 4.8 vCPU-minutes.", "A calculation may also rest on runs that weren't added for it."]}}